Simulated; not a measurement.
{"formula": "YFe2Al9", "space_group": "I4_1/amd", "property": "magnetic ground state among collinear orders", "method": {"name": "r²SCAN", "program": "dft", "known_error": "On metals of V to Ni other than oxides and halides in our tests, it told rightly whether a magnet has a net moment or is an antiferromagnet in 82 of 96, made strong magnets' net moments 14% too large on average, and gave moments to 13 of 22 that have no magnetic order. Its competing phases and elements may have used any of our builds. Put on one zero, their energies agreed within 0.13 meV per atom in nine of ten, but about one magnetic run in fifty ended in another state."}, "notes": ["The moments are spins alone, and a site's is that within a sphere whose radius is about 0.4 of its atom's shortest bond.", "A label such as Al1 counts that element's sites, in the structure's order.", "r²SCAN puts the magnetic metals Cr, Fe and Co too low in energy beside many of their compounds, so one that has been made can seem unstable, most of all where that element is among its competing phases.", "Plain r²SCAN's moments in the antiferromagnetic metals that we tested were about right where the measured ones are large, but 1 to 2 μB too high where those are about 2 μB or less. Plain r²SCAN also gives moments, small or large, to many metals that have no magnetic order."], "caution": "Some of these results are doubtful; see the notes after them.", "values": {"magnetic_order": "antiferromagnetic", "kind_of_order_is_decided_in_this_method": true, "net_moment_μB_per_formula_unit": 0.0, "site_moments_μB": {"Y": [0.03, -0.03], "Fe": [1.22, -1.22, 1.11, -1.11], "Al1": [0.04, -0.04, 0.0]}, "list_of_orders": [{"order": "the ground state's order (spins opposed in 3/4 of the Fe–Fe pairs at 4.09 Å and 1/4 at 5.27 Å)", "energy_meV_per_magnetic_atom": -6.7}, {"order": "spins opposed in 1/4 of the Fe–Fe pairs at 4.09 Å and 1/4 at 5.27 Å", "energy_meV_per_magnetic_atom": -5.8}, {"order": "spins opposed in half of the Fe–Fe pairs at 4.09 Å and none at 5.27 Å", "energy_meV_per_magnetic_atom": -0.1}, {"order": "parallel spins (0.7 μB on Fe)", "energy_meV_per_magnetic_atom": 0}, {"order": "spins opposed in all of the Fe–Fe pairs at 4.09 Å and none at 5.27 Å", "energy_meV_per_magnetic_atom": 1.6}]}, "structure": {"origin_choice": 2, "cell": {"a": 10.562, "c": 6.736}, "sites": [["Y", "4a", 0, 0.75, 0.125], ["Fe", "8d", 0, 0, 0.5], ["Al", "4b", 0, 0.25, 0.375], ["Al", "32i", 0.1228, 0.0519, 0.1919]], "relaxed_in": "r²SCAN", "starting_structure": "a calculated one from the Alexandria database"}, "ground_state": {"method": "r²SCAN", "program": "dft", "energy_above_hull_meV_per_atom": 67}, "notes_on_the_results": {"notes": ["By their coarse meshes of k-points, the list's energies can be several meV off.", "Spins are opposed in 3/4 of the Fe–Fe pairs at 4.10 Å and in 1/4 at 5.28 Å.", "This is the lowest state found from 16 collinear starts. The list's distances and energies, per Fe, are from rougher runs with fewer k-points, on the structure relaxed from parallel spins. With the two compared states relaxed and with the full k-points, this state lies 9.0 meV per Fe below parallel spins. The list leaves out further states, from +1.5 up.", "In its magnetic order, a distortion shifts atoms by up to 0.02 Å, which is averaged out in the structure that is given."]}}